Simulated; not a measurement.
{"material": "amorphous SiO₂/largely crystalline HfO₂ with an oxide layer of 75% Ba and 25% Pb", "family": "dipole layers between amorphous silica and largely crystalline hafnia", "design": {"dopant": "Pb", "codopant": "Ba", "share": 75}, "added_cations_1e14_per_cm2": {"Ba": 5.44, "Pb": 1.81}, "method": "Learned potentials made this structure. NEP89 quenched the two films, and PET-MAD relaxed them, and then, with every mass set to 25 u, melted the middle of the stack at 5000 K, held it at 3200 K for 4.5 ps, cooled it to 1400 K in 9 ps and then to 100 K, and relaxed it. r²SCAN at 500 eV (PAW, Γ point, dipole correction) then relaxed it for up to 12 steps, towards 0.12 eV/Å. Atoms tagged 0 stayed where the potentials put them, and those tagged 2 moved as one body. The undoped stacks' and crystalline oxides' values were calculated beforehand in the DFT code, with the same PAW files. A threshold shift is the vacuum step of a blank, which is the same stack with a layer of HfO₂, less this stack's.", "check_against_measurements": "This method missed its check: for six elements, differences between mean shifts were 0.32 V off, where 0.25 was allowed and predicting no change gives 0.44. That supports a large change's direction, and not its size. The other quantities are unchecked. No measured shift was compared for Ba. No measured shift was compared for Pb.", "limits": "There is no silicon channel, gate metal or fixed charge, and the layer was put at the interface by hand. The potentials have no explicit long-range electrostatics. PET-MAD's energies favour large dipoles more than r²SCAN's do, so it probably exaggerates differences between layers. The slab's free faces can set its gap. The melt's height is fixed by an assumed volume for each oxide, which the added thickness mostly repeats.", "note": "This is one small glass. Its step scatters from glass to glass by 0.6 to 1.2 V, depending on the layer, so only the mean of many is a prediction. A state's shares are as the DFT code divides it among the atoms, and another division would give other shares.", "zero_of_the_shifts": "The blank only adds HfO₂ to HfO₂, which should shift nothing, yet its vacuum step lies 0.26 ± 0.05 V from that of the stack with no layer, for an unknown cause. So the zero of these shifts is unsure by about that much, and those from the blank were mostly more negative than the measured ones.", "threshold_shift_of_all_cells_V": {"mean": -1.368, "standard_error": 0.085, "cells": 128, "mean_from_the_stack_with_no_layer": -1.103}, "r2SCAN": {"vacuum_step_hafnia_less_silica_eV": -0.957, "slab_gap_eV": 3.674, "highest_filled_state_shares": {"O": 0.82, "Si": 0.01, "Hf": 0.02, "Ba": 0.02, "Pb": 0.13}, "lowest_empty_state_shares": {"O": 0.43, "Si": 0.02, "Hf": 0.03, "Ba": 0.06, "Pb": 0.46}, "threshold_shift_V": -0.568, "largest_force_left_eV_per_angstrom": 0.092, "dopants": {"Ba": {"effective_coordination_number": 5.58, "oxygen_bond_angstrom": 2.723, "share_of_its_oxygens_on_Si": 0.81, "share_of_its_oxygens_on_Hf": 0.31}, "Pb": {"effective_coordination_number": 3.06, "oxygen_bond_angstrom": 2.312, "share_of_its_oxygens_on_Si": 0.57, "share_of_its_oxygens_on_Hf": 0.43}}, "Si_O_Si_bridges": 41, "oxygens_on_one_Si": 14, "O_O_bonds": 0}, "structure_from_the_learned_potentials": {"cell_angstrom": [10.5, 10.5, 30.0], "elements": "O Si Si O O O Si O O O O Si O Si Si O Si Si O O O Si Si O O O O O O O O O Si O O O Si Si O O O Si O O O O Si O Si O Si O O O O Si O O Si Si O O Si Si O O Si O Si O O O Hf O O Hf O O Hf O O O Hf Hf Hf O O Hf O O Hf O O Hf O O O Hf O O O O O O Hf Hf O O O O O O O O O O O Hf Hf O O O O O O Hf Hf O O Hf O O Hf Hf Hf O O O O Hf O Hf Hf Hf O Ba O Ba Ba O Ba O O Pb Ba O Pb Ba O O", "tags": "1101111001111010111110111011011110010100000000110000011001111100100100001221221122211221221112221111111221112112122212211121221222112222211112211111111111111111", "positions_angstrom": [[1.3, 2.338, 9.677], [1.849, 8.117, 9.501], [0.545, 3.571, 8.974], [0.685, 2.532, 12.233], [0.079, 4.612, 10.104], [4.116, 3.817, 14.831], [2.958, 3.34, 15.857], [4.433, 6.752, 5.387], [5.133, 9.379, 5.883], [9.258, 8.787, 12.273], [4.877, 5.594, 9.637], [9.624, 5.562, 10.945], [8.192, 0.634, 12.894], [8.955, 9.348, 7.024], [7.406, 1.791, 13.724], [5.259, 4.156, 5.443], [0.144, 8.087, 11.874], [8.54, 9.657, 13.496], [1.452, 8.655, 12.651], [5.236, 1.012, 10.63], [8.713, 4.693, 11.944], [8.358, 6.497, 8.277], [2.633, 9.563, 11.898], [8.509, 2.241, 14.858], [6.933, 3.017, 12.724], [4.256, 7.725, 7.824], [8.772, 6.481, 9.875], [10.461, 6.465, 12.04], [6.817, 6.023, 8.201], [6.031, 1.198, 14.323], [9.474, 9.624, 14.777], [7.271, 2.602, 17.172], [6.217, 0.648, 9.471], [9.848, 2.943, 8.0], [9.446, 10.3, 8.238], [3.931, 9.67, 12.822], [4.066, 5.213, 5.821], [0.753, 1.538, 11.025], [5.896, 3.523, 7.853], [5.955, 1.586, 5.928], [10.474, 4.151, 5.71], [6.244, 3.152, 6.307], [1.408, 8.662, 8.061], [2.59, 8.597, 5.82], [10.284, 9.016, 6.098], [8.441, 7.936, 7.597], [7.089, 4.414, 11.854], [9.84, 0.816, 10.566], [6.064, 0.06, 6.541], [7.864, 3.404, 6.121], [1.165, 8.214, 6.528], [2.559, 4.74, 5.373], [1.379, 4.453, 7.877], [7.57, 1.579, 9.106], [1.93, 0.452, 11.437], [1.242, 4.994, 6.325], [0.971, 6.608, 6.356], [2.461, 6.612, 9.356], [8.601, 3.015, 16.353], [8.671, 0.424, 9.515], [7.38, 9.905, 9.946], [6.859, 4.132, 10.231], [9.262, 3.897, 6.785], [3.867, 6.323, 8.614], [2.988, 8.818, 10.457], [5.434, 0.229, 8.041], [4.122, 8.143, 6.226], [0.446, 8.24, 10.294], [6.134, 4.733, 8.915], [9.126, 5.378, 7.427], [7.634, 10.082, 6.384], [3.843, 5.244, 7.42], [3.882, 2.265, 19.157], [5.513, 7.667, 22.81], [5.512, 10.391, 22.616], [10.469, 2.234, 19.186], [9.012, 7.667, 22.808], [7.264, 5.181, 24.571], [0.288, 7.704, 18.929], [3.49, 3.878, 20.302], [9.015, 10.39, 22.617], [0.262, 2.74, 24.621], [9.012, 3.888, 24.198], [9.165, 5.092, 20.446], [7.193, 1.989, 19.097], [3.762, 5.182, 24.571], [9.01, 2.416, 22.808], [3.751, 7.695, 18.906], [3.762, 7.99, 24.623], [7.262, 2.739, 24.627], [8.961, 10.011, 20.486], [0.189, 1.112, 20.925], [2.057, 9.065, 18.705], [9.014, 9.137, 24.2], [0.263, 7.989, 24.623], [0.263, 10.432, 24.574], [0.304, 9.073, 20.56], [2.008, 5.229, 20.526], [5.376, 6.187, 18.94], [8.947, 8.724, 18.833], [7.263, 5.975, 20.811], [5.424, 0.897, 18.901], [3.698, 9.06, 20.624], [0.261, 5.182, 24.571], [2.013, 3.887, 24.198], [7.236, 7.516, 18.974], [3.768, 6.361, 20.976], [2.132, 2.062, 15.269], [7.262, 10.43, 24.574], [3.741, 1.088, 20.924], [8.628, 3.307, 19.735], [9.014, 5.141, 22.614], [1.903, 4.599, 16.066], [2.013, 10.39, 22.616], [5.513, 5.141, 22.615], [5.513, 2.416, 22.811], [7.24, 8.916, 20.727], [5.513, 3.888, 24.198], [7.262, 6.552, 23.098], [2.002, 6.432, 18.974], [9.158, 6.235, 18.871], [0.256, 6.353, 20.991], [2.013, 2.416, 22.808], [7.22, 0.996, 20.941], [3.763, 2.74, 24.624], [3.762, 1.301, 23.099], [5.334, 5.044, 20.512], [7.263, 7.989, 24.625], [2.012, 5.141, 22.615], [2.013, 9.137, 24.199], [0.526, 3.96, 20.029], [5.538, 8.742, 18.878], [0.262, 6.551, 23.097], [5.513, 9.138, 24.2], [0.261, 1.301, 23.098], [2.012, 7.668, 22.807], [3.762, 10.431, 24.575], [1.899, 1.384, 18.944], [8.607, 4.558, 15.93], [2.015, 10.253, 20.399], [5.782, 3.395, 19.482], [7.262, 1.302, 23.1], [3.762, 6.552, 23.097], [5.489, 10.036, 20.484], [3.794, 7.324, 16.957], [5.74, 4.983, 16.543], [0.469, 7.777, 16.949], [0.224, 3.831, 14.165], [0.771, 0.088, 16.329], [3.675, 3.03, 17.333], [6.007, 8.028, 11.43], [8.956, 0.836, 18.928], [9.975, 2.508, 17.117], [2.159, 6.803, 15.69], [8.901, 7.11, 15.631], [6.254, 5.643, 12.374], [5.355, 9.673, 14.901], [4.074, 2.184, 12.715], [7.056, 7.245, 17.08], [7.11, 8.856, 13.728]]}, "structure_after_r2SCAN": {"cell_angstrom": [10.5, 10.5, 30.0], "elements": "O Si Si O O O Si O O O O Si O Si Si O Si Si O O O Si Si O O O O O O O O O Si O O O Si Si O O O Si O O O O Si O Si O Si O O O O Si O O Si Si O O Si Si O O Si O Si O O O Hf O O Hf O O Hf O O O Hf Hf Hf O O Hf O O Hf O O Hf O O O Hf O O O O O O Hf Hf O O O O O O O O O O O Hf Hf O O O O O O Hf Hf O O Hf O O Hf Hf Hf O O O O Hf O Hf Hf Hf O Ba O Ba Ba O Ba O O Pb Ba O Pb Ba O O", "tags": "1101111001111010111110111011011110010100000000110000011001111100100100001221221122211221221112221111111221112112122212211121221222112222211112211111111111111111", "positions_angstrom": [[1.29, 2.331, 9.661], [1.795, 8.082, 9.5], [0.545, 3.571, 8.974], [0.652, 2.548, 12.194], [0.057, 4.612, 10.108], [3.722, 4.042, 14.548], [2.555, 3.61, 15.586], [4.433, 6.752, 5.387], [5.133, 9.379, 5.883], [9.058, 8.855, 12.088], [4.871, 5.592, 9.63], [9.55, 5.533, 10.933], [7.884, 0.721, 12.677], [8.955, 9.348, 7.024], [7.068, 1.819, 13.568], [5.259, 4.156, 5.443], [-0.049, 8.111, 11.798], [8.3, 9.759, 13.278], [1.231, 8.698, 12.603], [5.198, 0.944, 10.633], [8.63, 4.628, 11.899], [8.358, 6.497, 8.277], [2.478, 9.545, 11.91], [8.162, 2.274, 14.702], [6.631, 3.123, 12.664], [4.256, 7.725, 7.824], [8.739, 6.464, 9.865], [10.287, 6.495, 12.048], [6.817, 6.023, 8.201], [5.728, 1.207, 14.189], [9.253, 9.776, 14.536], [6.727, 2.883, 16.87], [6.193, 0.646, 9.472], [9.848, 2.943, 8.0], [9.446, 10.3, 8.238], [3.733, 9.632, 12.873], [4.066, 5.213, 5.821], [0.697, 1.545, 10.996], [5.896, 3.523, 7.853], [5.955, 1.586, 5.928], [10.474, 4.151, 5.71], [6.244, 3.152, 6.307], [1.408, 8.662, 8.061], [2.59, 8.597, 5.82], [10.284, 9.016, 6.098], [8.441, 7.936, 7.597], [6.982, 4.484, 11.825], [9.786, 0.832, 10.552], [6.064, 0.06, 6.541], [7.864, 3.404, 6.121], [1.165, 8.214, 6.528], [2.559, 4.74, 5.373], [1.379, 4.453, 7.877], [7.537, 1.592, 9.099], [1.842, 0.44, 11.394], [1.242, 4.994, 6.325], [0.971, 6.608, 6.356], [2.449, 6.596, 9.342], [8.083, 3.227, 16.065], [8.634, 0.429, 9.492], [7.352, 9.905, 9.897], [6.826, 4.123, 10.218], [9.262, 3.897, 6.785], [3.867, 6.323, 8.614], [2.888, 8.787, 10.492], [5.434, 0.229, 8.041], [4.122, 8.143, 6.226], [0.36, 8.172, 10.233], [6.134, 4.733, 8.915], [9.126, 5.378, 7.427], [7.634, 10.082, 6.384], [3.843, 5.244, 7.42], [3.265, 2.62, 18.879], [4.828, 8.014, 22.474], [4.826, 10.737, 22.28], [9.836, 2.593, 18.898], [8.327, 8.014, 22.472], [6.579, 5.528, 24.235], [-0.371, 8.026, 18.637], [2.839, 4.262, 19.956], [8.33, 10.737, 22.281], [-0.424, 3.087, 24.285], [8.327, 4.235, 23.862], [8.486, 5.452, 20.105], [6.556, 2.337, 18.8], [3.076, 5.528, 24.235], [8.325, 2.763, 22.472], [3.088, 8.074, 18.555], [3.076, 8.336, 24.287], [6.577, 3.086, 24.29], [8.309, 10.353, 20.161], [-0.465, 1.454, 20.613], [1.359, 9.435, 18.384], [8.328, 9.484, 23.864], [-0.422, 8.336, 24.287], [-0.422, 10.779, 24.238], [-0.352, 9.422, 20.254], [1.353, 5.589, 20.193], [4.719, 6.549, 18.558], [8.311, 9.065, 18.511], [6.588, 6.349, 20.472], [4.787, 1.25, 18.598], [3.032, 9.421, 20.264], [-0.424, 5.529, 24.235], [1.328, 4.234, 23.862], [6.572, 7.898, 18.603], [3.106, 6.731, 20.642], [1.775, 2.284, 15.071], [6.577, 10.777, 24.238], [3.085, 1.433, 20.616], [7.987, 3.65, 19.437], [8.329, 5.488, 22.278], [1.499, 4.858, 15.772], [1.328, 10.737, 22.28], [4.828, 5.488, 22.279], [4.828, 2.763, 22.475], [6.576, 9.254, 20.365], [4.828, 4.235, 23.862], [6.577, 6.899, 22.762], [1.384, 6.784, 18.64], [8.45, 6.558, 18.5], [-0.422, 6.725, 20.624], [1.328, 2.762, 22.472], [6.555, 1.329, 20.622], [3.077, 3.087, 24.288], [3.077, 1.648, 22.763], [4.673, 5.435, 20.162], [6.578, 8.336, 24.289], [1.326, 5.488, 22.279], [1.328, 9.484, 23.863], [-0.138, 4.343, 19.691], [4.881, 9.114, 18.527], [-0.424, 6.898, 22.761], [4.828, 9.484, 23.864], [-0.424, 1.648, 22.762], [1.327, 8.014, 22.471], [3.077, 10.778, 24.238], [1.281, 1.754, 18.648], [8.035, 4.733, 15.533], [1.348, 10.618, 20.081], [5.167, 3.753, 19.212], [6.576, 1.648, 22.764], [3.077, 6.899, 22.761], [4.833, 10.386, 20.159], [3.148, 7.865, 16.587], [5.28, 5.219, 16.218], [-0.121, 7.988, 16.675], [-0.156, 3.893, 14.012], [0.393, 0.329, 16.12], [3.259, 3.372, 17.061], [5.763, 8.171, 11.368], [8.316, 1.186, 18.627], [9.466, 2.853, 16.87], [1.555, 7.099, 15.383], [8.397, 7.259, 15.325], [6.272, 5.809, 12.286], [5.193, 9.634, 15.01], [3.776, 2.194, 12.666], [6.426, 7.721, 16.666], [6.912, 8.924, 13.583]]}, "run_times": ["melt and quench of 2 cells with the learned potential PET-MAD, 64 runs (160 atoms): 2,989 to 5,808 s each on 4 vCPUs (AMD EPYC, Intel Xeon).", "r²SCAN relaxation, 128 runs (160 atoms): 133 to 1,210 s each on 16 vCPUs (AMD EPYC, Intel Xeon).", "HSE06 single point, 4 runs (160 atoms): 426 to 1,100 s each on 16 vCPUs (AMD EPYC, Intel Xeon)."]}